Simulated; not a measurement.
{"formula": "C18H22N2O10", "space_group": "P-1", "property": "electric field gradients and quadrupole couplings", "method": {"name": "r²SCAN+rVV10", "program": "dft", "known_error": "In our tests on 74 crystals, 83 quadrupole couplings of various elements lay typically 10% from the measured ones, and within 25% four times in five, though small ones can be far off."}, "notes": ["The gradients are for atoms at rest. Vzz is the tensor's principal value of largest size. A coupling is the size of eQVzz/h, for the isotope's tabulated quadrupole moment Q (Stone, IAEA, INDC(NDS)-0833, 2021). A site's number counts its element's sites in the structure's order.", "Our tests had no ²H, and no ¹⁴N in a molecule. Where water or a CH₃, NH₃ or NH₄ group turns, a measured coupling is an average, and can be far smaller.", "The remaining notes are on the crystal's structure and ground state.", "In a crystal of molecules, the gap in r²SCAN+rVV10 was typically 35 to 45% narrower than by G₀W₀ in our tests."], "caution": "Some of these results are doubtful; see the notes after them.", "structure": {"cell": {"a": 6.813, "b": 6.881, "c": 10.325, "alpha": 95.68, "beta": 110.79, "gamma": 97.25}, "sites": [["C", "2i", 0.0051, 0.0512, 0.2125], ["C", "2i", 0.0183, 0.4711, 0.9424], ["C", "2i", 0.0357, 0.2744, 0.4604], ["C", "2i", 0.1402, 0.8755, 0.6113], ["C", "2i", 0.1543, 0.9887, 0.7355], ["C", "2i", 0.1784, 0.2053, 0.2805], ["C", "2i", 0.1907, 0.3161, 0.4054], ["C", "2i", 0.2094, 0.5619, 0.9196], ["C", "2i", 0.3421, 0.2566, 0.222], ["H", "2i", -0.0106, 0.9646, 0.1147], ["H", "2i", 0.0475, 0.3556, 0.5589], ["H", "2i", 0.0914, 0.6457, 0.1387], ["H", "2i", 0.2889, 0.1069, 0.7902], ["H", "2i", 0.3252, 0.4342, 0.4608], ["H", "2i", 0.3072, 0.9781, 0.1147], ["H", "2i", 0.3296, 0.8097, 0.3972], ["H", "2i", 0.3582, 0.5256, 0.7904], ["H", "2i", 0.4032, 0.0258, 0.6093], ["H", "2i", 0.413, 0.6633, 0.3099], ["H", "2i", 0.4715, 0.1669, 0.0825], ["O", "2i", 0.2241, 0.4689, 0.8069], ["O", "2i", 0.2916, 0.906, 0.557], ["O", "2i", 0.3381, 0.7058, 0.9965], ["O", "2i", 0.3914, 0.8005, 0.3254], ["O", "2i", 0.4574, 0.4263, 0.2586], ["N", "2i", 0.3633, 0.1247, 0.1263]], "relaxed_in": "r²SCAN+rVV10", "starting_structure": "a measured one from the Crystallography Open Database"}, "values": {"sites": {"C1": {"Vzz_1e21_V_per_m2": 3.11, "asymmetry": 0.14}, "C2": {"Vzz_1e21_V_per_m2": 3.51, "asymmetry": 0.55}, "C3": {"Vzz_1e21_V_per_m2": 2.23, "asymmetry": 0.25}, "C4": {"Vzz_1e21_V_per_m2": -3.81, "asymmetry": 0.21}, "C5": {"Vzz_1e21_V_per_m2": 2.06, "asymmetry": 0.24}, "C6": {"Vzz_1e21_V_per_m2": 1.35, "asymmetry": 1.0}, "C7": {"Vzz_1e21_V_per_m2": 3.23, "asymmetry": 0.13}, "C8": {"Vzz_1e21_V_per_m2": 3.61, "asymmetry": 0.77}, "C9": {"Vzz_1e21_V_per_m2": 3.75, "asymmetry": 0.53}, "H1": {"Vzz_1e21_V_per_m2": 2.87, "asymmetry": 0.06, "isotope": "2H", "quadrupole_coupling_size_MHz": 0.199, "highest_NQR_line_MHz": 0.152}, "H2": {"Vzz_1e21_V_per_m2": 2.83, "asymmetry": 0.08, "isotope": "2H", "quadrupole_coupling_size_MHz": 0.196, "highest_NQR_line_MHz": 0.151}, "H3": {"Vzz_1e21_V_per_m2": 2.71, "asymmetry": 0.03, "isotope": "2H", "quadrupole_coupling_size_MHz": 0.187, "highest_NQR_line_MHz": 0.142}, "H4": {"Vzz_1e21_V_per_m2": 2.84, "asymmetry": 0.09, "isotope": "2H", "quadrupole_coupling_size_MHz": 0.196, "highest_NQR_line_MHz": 0.151}, "H5": {"Vzz_1e21_V_per_m2": 2.88, "asymmetry": 0.04, "isotope": "2H", "quadrupole_coupling_size_MHz": 0.199, "highest_NQR_line_MHz": 0.151}, "H6": {"Vzz_1e21_V_per_m2": 3.51, "asymmetry": 0.15, "isotope": "2H", "quadrupole_coupling_size_MHz": 0.242, "highest_NQR_line_MHz": 0.191}, "H7": {"Vzz_1e21_V_per_m2": 3.66, "asymmetry": 0.11, "isotope": "2H", "quadrupole_coupling_size_MHz": 0.253, "highest_NQR_line_MHz": 0.197}, "H8": {"Vzz_1e21_V_per_m2": 1.97, "asymmetry": 0.17, "isotope": "2H", "quadrupole_coupling_size_MHz": 0.136, "highest_NQR_line_MHz": 0.108}, "H9": {"Vzz_1e21_V_per_m2": 2.43, "asymmetry": 0.21, "isotope": "2H", "quadrupole_coupling_size_MHz": 0.168, "highest_NQR_line_MHz": 0.135}, "H10": {"Vzz_1e21_V_per_m2": 3.4, "asymmetry": 0.12, "isotope": "2H", "quadrupole_coupling_size_MHz": 0.235, "highest_NQR_line_MHz": 0.183}, "H11": {"Vzz_1e21_V_per_m2": 3.1, "asymmetry": 0.19, "isotope": "2H", "quadrupole_coupling_size_MHz": 0.214, "highest_NQR_line_MHz": 0.17}, "O1": {"Vzz_1e21_V_per_m2": 12.0, "asymmetry": 0.03, "isotope": "17O", "quadrupole_coupling_size_MHz": 7.43, "highest_NQR_line_MHz": 2.23}, "O2": {"Vzz_1e21_V_per_m2": 14.1, "asymmetry": 0.61, "isotope": "17O", "quadrupole_coupling_size_MHz": 8.74, "highest_NQR_line_MHz": 2.47}, "O3": {"Vzz_1e21_V_per_m2": -13.6, "asymmetry": 0.28, "isotope": "17O", "quadrupole_coupling_size_MHz": 8.4, "highest_NQR_line_MHz": 2.48}, "O4": {"Vzz_1e21_V_per_m2": -12.9, "asymmetry": 0.84, "isotope": "17O", "quadrupole_coupling_size_MHz": 8.01, "highest_NQR_line_MHz": 2.18}, "O5": {"Vzz_1e21_V_per_m2": -11.5, "asymmetry": 0.96, "isotope": "17O", "quadrupole_coupling_size_MHz": 7.09, "highest_NQR_line_MHz": 1.89}, "N": {"Vzz_1e21_V_per_m2": -6.43, "asymmetry": 0.28, "Vzz_axis": "at 87° to the line to its nearest atom, an H", "isotope": "14N", "quadrupole_coupling_size_MHz": 3.18, "highest_NQR_line_MHz": 2.61}}}, "ground_state": {"method": "r²SCAN+rVV10", "program": "dft", "energy_above_hull_meV_per_atom": 150, "magnetic_order": "none"}, "notes_on_the_results": {"notes": ["By Löwdin's projections, N's p orbital along the axis of Vzz holds 1.62 electrons, and the two across it 1.30 each on average. These counts move charge from anions to cations, so they compare only between sites with like neighbours, and to about 0.03 electron. In our tests such counts followed large changes of a gradient, but not always those of about 10%.", "Where the asymmetry is near 1, Vzz's sign and axis say little.", "The remaining notes are on the crystal's structure and ground state.", "Its volume ends 10% smaller than in the measured structure from which it began. The calculation leaves out thermal and zero-point expansion."]}, "run_times": {"this_property": ["r²SCAN+rVV10 single point with electric field gradients (52 atoms, 112 k-points): 32 s on 16 vCPUs (Intel Xeon).", "r²SCAN+rVV10 single point (52 atoms, 112 k-points): 69 s on 16 vCPUs (Intel Xeon).", "Together these used 27 vCPU-minutes."]}}